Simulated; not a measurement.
{"formula": "C10H16O4", "space_group": "P-1", "property": "orbital make-up of the electronic states", "method": {"name": "r²SCAN+rVV10, with Löwdin's projections of the states", "program": "our DFT code", "known_error": "In our tests on 61 crystals, our DFT code and VASP agreed within 0.05 eV on a centre and 1 point on a share nine times in ten, but another choice of orbitals often changes a share by 10 to 60% of itself, and typically moves a centre by 0.1 eV, or by 0.3 for an early metal's d and 0.7 for a metal's p."}, "notes": ["Our DFT code projects the states on free atoms' orbitals, made orthogonal by Löwdin's method, and our own script averages over energy, so counts and shares are approximate.", "A shell's centre is the mean energy of the middle 80% of its filled states, over all its element's atoms, and its marks are the means around their 10% and 90% points. Its count includes its share of the bonds, so a formally empty shell has one too.", "What a shell has below the lowest energy that is counted, as in the 2s bands of N, O and F, is left out, so its count can be short.", "Energies are from the valence-band top, and states are counted down to −12 eV. A shell may have gaps between its marks, so its centre is a mean and needn't be a level. Weight in a distant band can pull a mark far out, and the centre too.", "The shares of the highest filled and the lowest empty state are means over any states that are degenerate with them. Those within 0.3 eV can differ, since a flatter band nearby can outweigh that state.", "The rest of the states lies in shells that aren't named, such as most elements' outer s, or in no orbital, as between the atoms.", "The remaining notes are on the crystal's structure and ground state.", "In a crystal of molecules, the gap in r²SCAN+rVV10 was typically 35 to 45% narrower than by G₀W₀ in our tests."], "values": {"filled_shells": {"C 2p": {"electrons_per_atom": 2.8, "centre_eV": -4.63, "lower_mark_eV": -9.0, "upper_mark_eV": -1.5}, "H 1s": {"electrons_per_atom": 0.7, "centre_eV": -4.9, "lower_mark_eV": -9.9, "upper_mark_eV": -1.5}, "O 2p": {"electrons_per_atom": 4.7, "centre_eV": -3.61, "lower_mark_eV": -8.7, "upper_mark_eV": -0.5}}, "shares_within_0.3_eV_of_the_valence_band_top_percent": {"O 2p": 57, "C 2p": 31, "H 1s": 10, "the rest": 3}, "shares_within_0.3_eV_of_the_conduction_band_bottom_percent": {"H 1s": 39, "C 2p": 20, "O 2p": 2, "the rest": 39}, "shares_of_the_highest_filled_state_percent": {"O 2p": 57, "C 2p": 32, "H 1s": 8, "the rest": 3}, "shares_of_the_lowest_empty_state_percent": {"H 1s": 42, "C 2p": 18, "O 2p": 2, "the rest": 39}}, "structure": {"cell": {"a": 6.152, "b": 6.826, "c": 11.084, "alpha": 96.22, "beta": 102.55, "gamma": 99.95}, "sites": [["C", "2i", 0.0257, 0.4574, 0.3326], ["C", "2i", 0.1286, 0.2813, 0.2899], ["C", "2i", 0.1687, 0.7469, 0.1563], ["C", "2i", 0.2066, 0.6492, 0.3762], ["C", "2i", 0.2582, 0.3275, 0.1898], ["C", "2i", 0.2993, 0.7634, 0.0528], ["C", "2i", 0.3268, 0.6998, 0.2726], ["C", "2i", 0.4332, 0.5213, 0.2372], ["C", "2i", 0.4548, 0.2394, 0.8883], ["C", "2i", 0.477, 0.1172, 0.6831], ["H", "2i", -0.0061, 0.1474, 0.2565], ["H", "2i", 0.047, 0.2057, 0.605], ["H", "2i", 0.0521, 0.579, 0.5908], ["H", "2i", 0.0137, 0.6314, 0.1256], ["H", "2i", 0.1092, 0.5184, 0.7432], ["H", "2i", 0.1158, 0.8872, 0.182], ["H", "2i", 0.1419, 0.3411, 0.1024], ["H", "2i", 0.2456, 0.2483, 0.3712], ["H", "2i", 0.2485, 0.022, 0.5243], ["H", "2i", 0.2372, 0.6374, 0.9764], ["H", "2i", 0.3364, 0.6256, 0.4555], ["H", "2i", 0.3464, 0.2064, 0.1688], ["H", "2i", 0.29, 0.9014, 0.0121], ["H", "2i", 0.343, 0.2134, 0.9513], ["H", "2i", 0.4467, 0.501, 0.6788], ["H", "2i", 0.4613, 1.019, 0.3426], ["O", "2i", 0.1189, 0.8166, 0.4202], ["O", "2i", 0.3171, 0.1508, 0.5805], ["O", "2i", 0.3701, 0.0828, 0.7839], ["O", "2i", 0.4347, 0.4284, 0.8519]], "relaxed_in": "r²SCAN+rVV10", "starting_structure": "a measured one from the Crystallography Open Database"}, "ground_state": {"method": "r²SCAN+rVV10", "program": "our DFT code", "energy_above_hull_meV_per_atom": 154, "magnetic_order": "none"}, "notes_on_the_results": {"notes": ["The remaining notes are on the crystal's structure and ground state.", "Its volume ends 7% smaller than in the measured structure from which it began. The calculation leaves out thermal and zero-point expansion."]}, "run_times": {"this_property": ["Our DFT code, r²SCAN+rVV10 single point with density of states (60 atoms, 60 k-points, 540-point k-mesh for the density of states): 95 s on 16 vCPUs (AMD EPYC)."]}}